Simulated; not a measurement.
{"formula": "Mn2CoSi", "space_group": "F-43m", "property": "Bader charges", "method": {"name": "r²SCAN, with Bader's analysis of the density", "program": "our DFT code", "known_error": "In our tests on over 100 crystals, our DFT code's and VASP's mean charges of an element differed by 0.01 e in the median, and by about 0.3 e at most, in perchlorates, where our DFT code's match a calculation with all the electrons."}, "notes": ["Sites are numbered by element in the order of the structure's list, and are given only where an element's atoms differ by 0.05 e or more.", "A Bader charge is not an oxidation state: in a salt it's usually smaller, and in an alloy it also counts how the atoms share the space.", "Our own script averages the atoms' charges, and gives any maximum of the density on a bond between two like atoms of a non-metal or metalloid to those atoms.", "Electrons between the atoms, as in an electride, count as an atom's unless the density has a maximum there.", "The remaining notes are on the crystal's structure and ground state.", "r²SCAN puts the magnetic metals Cr, Fe and Co too low in energy beside many of their compounds, so one that has been made can seem unstable, most of all where that element is among its competing phases.", "r²SCAN can give a metal moments that are too large, or that the real one lacks, and can choose the wrong order.", "r²SCAN's large moments on Mn made several metals' volumes over 5% too large in our tests."], "values": {"mean_charges_e": {"Mn": 0.25, "Co": -0.34, "Si": -0.16}, "charges_of_unlike_sites_e": {"Mn1": -0.02, "Mn2": 0.52}, "mean_basin_volumes_Å3": {"Mn": 10.4, "Co": 11.4, "Si": 12.5}}, "structure": {"cell": {"a": 5.637}, "sites": [["Mn", "4a", 0, 0, 0], ["Mn", "4c", 0.25, 0.25, 0.25], ["Co", "4b", 0.5, 0.5, 0.5], ["Si", "4d", 0.75, 0.75, 0.75]], "relaxed_in": "r²SCAN", "starting_structure": "a calculated one from the Materials Project"}, "ground_state": {"method": "r²SCAN", "program": "our DFT code", "energy_above_hull_meV_per_atom": 71, "magnetic_order": "ferrimagnetic"}, "run_times": {"this_property": ["Our DFT code, r²SCAN single point with Bader charges (4 atoms, 17×17×17 k-mesh, spin-polarised): 51 s on 4 vCPUs (AMD EPYC)."]}}